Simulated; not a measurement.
{"conductor": "NiAl (CsCl type)", "grain_boundary": "asymmetric 52.2° boundary (3 -4 0)/(2 -11 10) (Σ75)", "guest": "O", "series": ["One O atom in each repeat of the asymmetric 52.2° boundary (3 -4 0)/(2 -11 10) (Σ75) of NiAl (CsCl type)"], "method_of_the_energies": "Plane-wave PAW DFT in our DFT code, at 0 K, without vibrations or spin–orbit coupling. The periodic cell has 312 atoms, and two boundaries about 15 Å apart, which an inversion makes alike. r²SCAN relaxed its atoms (to 0.015 eV/Å, on a coarser mesh, and without the program's test for saddles) and its third vector. The energies are single points on a mesh of 18 k-points in the whole zone, in a single layer along the normal, with a Gaussian smearing of 0.15 eV extrapolated to none, and with the search for lower electronic states on. Those in PBEsol and RPBE are on r²SCAN's structures, scaled evenly to each method's own bulk volume. The plane waves fade out smoothly around 540 eV in r²SCAN, 510 eV in PBEsol and 510 eV in RPBE. The segregation energy is the cost of moving the guest to the boundary from the perfect crystal, so a negative one favours the boundary. In the perfect crystal the guest is taken as an added atom, and has the lowest of 1 form that r²SCAN relaxed, in holes that a learned potential proposed. That cell is fixed, and has 144 sites and 84 k-points. Any of the host's formula units that are gained or lost count at the bulk's energy. The clean boundary has the same cutoffs and k-points.", "method_of_the_resistance": "Landauer transmission at zero bias between two semi-infinite perfect crystals, from plane-wave PAW DFT in our DFT code, in r²SCAN, PBEsol and LAK (the meta-GGA of Lebeda, Aschebrock and Kümmel), all on one structure. The junction's potential comes from a slab of 471 atoms, with about 15 Å or more of each crystal, k-points that span 38 Å or more, a Gaussian smearing of 0.1 eV and no search for lower electronic states. Each crystal's potential comes from a bulk run of its own. The plane waves fade out smoothly around 540 eV in r²SCAN, 510 eV in PBEsol and 570 eV in LAK. The conductance per area, G, is averaged over the electrons' energies at 300 K, with the atoms at rest, and is summed over 50 inequivalent k-points in r²SCAN, on a fixed mesh of 12×8. With G₁ and G₂ the perfect crystals' ballistic conductances, the specific resistance is 1/G − (1/G₁ + 1/G₂)/2, a formula that takes the arriving electrons' directions to be randomised. 1 fΩ m² is 10⁻¹⁵ Ω m². The junction is one boundary of the periodic cell, cut midway to the next on each side, and not relaxed again. The program's second, refined self-consistent run was left out.", "structure_found_by": "The clean boundary is the lowest that r²SCAN relaxed after a search on learned potentials. The learned potential PET-MAD relaxed one O atom in each of 209 of the boundary's holes, which gave 141 unlike sites that lie within 4 Å of its plane and beside a disturbed atom. This series takes that potential's three lowest, and others spread evenly over its ranks. This one was number 17 from the lowest, and r²SCAN relaxed it, with no annealing. The guests repeat with the cell.", "tests": "For three lone O and C atoms at such boundaries in Ru and Cu, finer meshes at the boundary changed the segregation energy by at most 0.025 eV (2.5%). A finer sum over k-points, with 15 Å of each crystal in place of 11, changed the added resistance by at most 3% of itself. Thicker grains weren't tested with a guest. Without one, grains about 1.7 times as thick changed the resistance by 7% in MoSi2, by 4% in Cu and by under 2% in seven other conductors. On 15 ordered grain boundaries in 11 conductors, 25 Å of each crystal in the slab changed the resistance by at most 0.5%. As a second code, SIESTA with TBtrans repeated 21 of our smaller general boundaries and faults in PBEsol, on the same structures and by the same formula. Of those, 9 had guests, and all were drawn at random. Our DFT code's whole resistance differed from SIESTA's by a median 0.9%, and by at most 19%.", "lab_check": "We found no usable measurement of what a known amount of an impurity adds to a boundary's resistance. On elemental metals' clean boundaries this method missed its lab check, as in earlier studies, since real polycrystals resisted up to several times as much. These energies haven't been compared with measurements.", "geometry": {"chosen": "At random, from the boundaries with unlike planes on the two sides that fit a small periodic cell, are turned by over 15° and lie over 10° from a symmetric one, leaving out those near Σ3 to Σ11. It stands for a general boundary, but isn't a draw from a real film's.", "lower grain": {"plane": "(3 -4 0)", "along_x": "[0 0 -1]"}, "upper grain": {"plane": "(2 -11 10)", "along_x": "[-1 -2 -2]"}, "disorientation_deg": 52.2, "that_smallest_equivalent_rotation's_axis_from_the_boundary's_normal_deg": 90, "sigma": 75, "largest_strain_of_either_grain_in_the_plane_percent": 0.0, "r²SCAN_lattice_constants_A": [2.864, 2.864, 2.864]}, "doubts": ["Some of these results are doubtful; see the notes after them."], "guests_per_nm2": 0.81, "resistance": {"r²SCAN": {"specific_resistance_fOhm_m2": 0.765, "conductance_per_fOhm_m2": 0.5761, "perfect_crystal's_ballistic_conductance_per_fOhm_m2": {"lower grain": 1.03, "upper grain": 1.04}, "percent_of_channels_reflected": {"lower grain": 43.8, "upper grain": 44.3}, "percent_that_must_reflect_for_want_of_a_channel_at_the_same_wavevector_of_this_cell": {"lower grain": 4.0, "upper grain": 4.0}, "change_in_the_resistance_on_every_other_k_point_percent": 1.0}, "PBEsol": {"specific_resistance_fOhm_m2": 0.731, "conductance_per_fOhm_m2": 0.5889, "perfect_crystal's_ballistic_conductance_per_fOhm_m2": {"lower grain": 1.03, "upper grain": 1.04}, "percent_of_channels_reflected": {"lower grain": 42.8, "upper grain": 43.3}, "percent_that_must_reflect_for_want_of_a_channel_at_the_same_wavevector_of_this_cell": {"lower grain": 3.0, "upper grain": 4.0}, "change_in_the_resistance_on_every_other_k_point_percent": 1.1}, "LAK": {"specific_resistance_fOhm_m2": 0.821, "conductance_per_fOhm_m2": 0.5578, "perfect_crystal's_ballistic_conductance_per_fOhm_m2": {"lower grain": 1.02, "upper grain": 1.04}, "percent_of_channels_reflected": {"lower grain": 45.5, "upper grain": 46.1}, "percent_that_must_reflect_for_want_of_a_channel_at_the_same_wavevector_of_this_cell": {"lower grain": 4.0, "upper grain": 5.0}, "change_in_the_resistance_on_every_other_k_point_percent": 0.8}}, "its_range_across_methods_as_percent_of_their_mean": 11.7, "resistivity_that_one_such_boundary_across_a_line_every_10_nm_would_add_uOhm_cm": {"r²SCAN": 7.65, "PBEsol": 7.31, "LAK": 8.21}, "the_clean_boundary": {"r²SCAN_energy_J_m2": 1.31, "specific_resistance_fOhm_m2": {"r²SCAN": 0.723, "PBEsol": 0.689, "LAK": 0.778}}, "added_resistance": {"fOhm_m2": {"r²SCAN": 0.043, "PBEsol": 0.042, "LAK": 0.044}, "as_percent_of_the_clean": {"r²SCAN": 5.9, "PBEsol": 6.1, "LAK": 5.6}, "agreement": "Every method has the resistance rise.", "fOhm_m2_on_every_other_k_point": {"r²SCAN": 0.047, "PBEsol": 0.048, "LAK": 0.045}}, "the_boundary": {"about": "In r²SCAN, against the perfect crystal with as many atoms. An atom is disturbed if its dozen or so nearest neighbours lie, as a root mean square, over 0.25 Å from their places on either side, where one of the wrong element counts as missing. Those counts, the distances and the holes are of the host's atoms alone. A guest's neighbours reach to 1.25 times its shortest bond to another element, allowing for the atoms' sizes.", "guests": [{"height_over_the_boundary's_plane_A": 0.8, "neighbours_A": [["Al", 1.79], ["Al", 1.82], ["Ni", 2.0], ["Ni", 2.06]], "Voronoi_volume_A3": 10.0}], "the_guest_in_the_bulk": {"sort": "an added atom", "neighbours_A": [["Al", 1.76], ["Al", 1.77], ["Ni", 1.92], ["Ni", 1.93]], "Voronoi_volume_A3": 8.4}, "farthest_that_a_host_atom_moved_A": 0.24, "with_the_guests": {"repeat's_area_A2": 123.0, "excess_volume_A3_per_A2": 0.33, "disturbed_atoms_per_nm2": 43.1, "thickness_of_their_layer_A": 6.8, "change_in_pairs_within_2.67_A_per_nm2": {"Al–Al": 5.7, "Al–Ni": -31.7, "Ni–Ni": 16.3}, "shortest_distances_A": {"Al–Al": {"here": 2.61, "in_the_bulk": 2.86}, "Al–Ni": {"here": 2.26, "in_the_bulk": 2.48}, "Ni–Ni": {"here": 2.39, "in_the_bulk": 2.86}}, "roomiest_hole's_distance_to_its_atoms_A": {"here": 2.17, "in_the_bulk": 1.6}}, "clean": {"repeat's_area_A2": 123.0, "excess_volume_A3_per_A2": 0.29, "disturbed_atoms_per_nm2": 44.7, "thickness_of_their_layer_A": 6.8, "change_in_pairs_within_2.67_A_per_nm2": {"Al–Al": 7.3, "Al–Ni": -33.3, "Ni–Ni": 17.1}, "shortest_distances_A": {"Al–Al": {"here": 2.61, "in_the_bulk": 2.86}, "Al–Ni": {"here": 2.27, "in_the_bulk": 2.48}, "Ni–Ni": {"here": 2.38, "in_the_bulk": 2.86}}, "roomiest_hole's_distance_to_its_atoms_A": {"here": 2.08, "in_the_bulk": 1.6}}}, "structure": {"repeat_in_the_plane_A": [[8.5913, 0.0, 0.0], [-2.8638, 14.3188, 0.0]], "lower_crystal": {"fills_the_heights_below_A": -0.143, "vectors_A": [[-2.8638, 0.0, 0.0], [0.0, -14.3188, 0.0], [0.0, -4.0093, 0.5728]], "atoms_A": [["Ni", 4.296, 12.314, 0.286], ["Al", 2.864, 14.319, 0.0]]}, "atoms_between_A": [["Al", 5.725, -0.006, -0.005], ["Al", 0.0, 0.0, 0.0], ["Al", 2.866, 0.006, 0.005], ["Ni", 1.432, 12.3, 0.122], ["Ni", -1.425, 12.323, 0.136], ["Ni", 4.303, 12.294, 0.14], ["Al", -0.01, 10.301, 0.426], ["Al", 5.736, 10.298, 0.438], ["Al", 2.883, 10.293, 0.447], ["Ni", 1.418, 8.286, 0.825], ["Ni", -1.427, 8.273, 0.835], ["Ni", 4.309, 8.279, 0.836], ["Al", 2.848, 6.301, 1.166], ["Al", -0.008, 6.287, 1.166], ["Al", 5.734, 6.293, 1.185], ["Ni", 4.258, 4.317, 1.536], ["Ni", 7.174, 4.291, 1.557], ["Ni", 1.431, 4.292, 1.595], ["Al", -0.012, 2.294, 1.86], ["Al", 5.725, 2.309, 1.877], ["Al", 2.876, 2.307, 1.877], ["Ni", 4.311, 0.296, 2.06], ["Ni", 7.152, 0.289, 2.062], ["Ni", 1.444, 0.312, 2.07], ["Al", 2.868, 12.584, 2.143], ["Al", 0.0, 12.606, 2.169], ["Al", 5.758, 12.601, 2.173], ["Ni", 1.397, 10.584, 2.383], ["Ni", 4.341, 10.562, 2.418], ["Ni", -1.412, 10.575, 2.421], ["Al", 2.839, 8.598, 2.791], ["Al", -0.009, 8.59, 2.815], ["Al", 5.765, 8.579, 2.822], ["Ni", 1.397, 6.621, 3.15], ["Ni", 4.265, 6.612, 3.155], ["Ni", 7.186, 6.571, 3.194], ["Al", 5.671, 4.603, 3.466], ["Al", 0.029, 4.575, 3.572], ["Al", 2.802, 4.593, 3.604], ["Ni", 1.415, 2.545, 3.885], ["Ni", 7.171, 2.617, 3.955], ["Ni", 4.318, 2.639, 3.981], ["Al", -0.024, 0.593, 4.096], ["Ni", 4.297, 12.874, 4.114], ["Al", 2.916, 0.62, 4.116], ["Al", 5.743, 0.632, 4.117], ["Ni", 1.45, 12.904, 4.141], ["Ni", -1.375, 12.948, 4.221], ["Al", 2.841, 10.849, 4.3], ["Al", 5.812, 10.901, 4.398], ["Al", 0.009, 10.904, 4.406], ["Ni", 4.311, 8.901, 4.748], ["Ni", 1.35, 8.862, 4.849], ["Ni", -1.34, 8.886, 4.881], ["Al", 2.838, 6.962, 5.095], ["Al", 5.703, 6.941, 5.151], ["Al", 0.007, 6.78, 5.223], ["Ni", 7.006, 4.881, 5.338], ["Ni", 4.268, 4.909, 5.476], ["Al", 2.905, 2.766, 5.971], ["Al", 0.052, 3.026, 6.044], ["Ni", 1.36, 0.879, 6.077], ["Al", 5.799, 2.902, 6.089], ["Al", 2.929, 13.139, 6.101], ["Al", 5.679, 13.098, 6.144], ["Ni", 4.223, 11.108, 6.159], ["Ni", 1.531, 11.121, 6.219], ["Ni", 7.214, 0.881, 6.22], ["Al", 0.117, 13.24, 6.245], ["Ni", 4.457, 0.916, 6.292], ["Ni", -1.307, 11.246, 6.395], ["Al", 5.729, 9.28, 6.673], ["Al", 2.872, 9.131, 6.796], ["Al", 2.101, 5.123, 6.839], ["Ni", -1.228, 7.437, 7.211], ["Ni", 1.236, 7.404, 7.214], ["Ni", -0.191, 5.221, 7.245], ["Ni", 3.725, 6.788, 7.282], ["Al", 5.758, 5.39, 7.318], ["Al", 0.077, 9.565, 7.371], ["O", 5.74, 8.19, 8.097], ["Ni", 5.52, 11.082, 8.174], ["Al", 3.076, 11.409, 8.185], ["Ni", 1.776, 3.145, 8.223], ["Ni", 0.673, 12.011, 8.281], ["Ni", 4.482, 13.436, 8.288], ["Ni", 2.703, 0.491, 8.291], ["Al", 0.259, 1.069, 8.299], ["Al", -1.555, 12.813, 8.35], ["Al", 2.137, 14.082, 8.418], ["Al", 4.186, 2.437, 8.565], ["Ni", 6.491, 1.726, 8.6], ["Al", -0.555, 3.625, 8.912], ["Al", 3.452, 5.0, 9.106], ["Ni", 1.138, 5.713, 9.193], ["Ni", 5.733, 4.241, 9.294], ["Al", 2.524, 7.767, 9.312], ["Al", 7.334, 6.219, 9.334], ["Ni", 4.921, 6.867, 9.45], ["Ni", 0.059, 8.28, 9.517], ["Al", 6.203, 9.101, 9.606], ["Al", 1.325, 10.352, 9.895], ["Ni", 3.766, 9.859, 9.898], ["Ni", -1.07, 11.075, 9.997], ["Al", 5.102, 11.895, 10.244], ["Ni", 2.66, 12.484, 10.258], ["Al", 0.301, 13.175, 10.304], ["Ni", -2.069, 13.927, 10.377], ["Al", 7.009, 0.155, 10.48], ["Al", 2.291, 1.526, 10.481], ["Ni", 4.618, 0.821, 10.548], ["Ni", -0.046, 2.098, 10.721], ["Al", 1.442, 4.083, 10.92], ["Al", 6.176, 2.672, 10.932], ["Ni", 3.828, 3.402, 10.966], ["Ni", 7.646, 4.658, 11.169], ["Ni", 2.881, 6.095, 11.225], ["Al", 5.264, 5.41, 11.302], ["Al", 0.518, 6.726, 11.356], ["Ni", 6.722, 7.416, 11.394], ["Al", 4.321, 8.097, 11.533], ["Ni", 1.927, 8.741, 11.599], ["Al", -0.499, 9.424, 11.711], ["Ni", 5.693, 10.141, 11.856], ["Al", 3.258, 10.822, 12.031], ["Ni", 0.839, 11.495, 12.058], ["Al", -1.534, 12.191, 12.169], ["Ni", 4.649, 12.867, 12.376], ["Al", 2.27, 13.503, 12.421], ["Ni", -0.105, 14.207, 12.442], ["Al", 0.396, 0.517, 12.594], ["Ni", 1.889, 2.499, 12.75], ["Ni", 6.611, 1.13, 12.763], ["Al", 4.241, 1.818, 12.79], ["Al", -0.503, 3.111, 12.966], ["Ni", 5.708, 3.794, 13.107], ["Al", 3.312, 4.492, 13.114], ["Ni", 0.915, 5.11, 13.164], ["Al", 7.143, 5.821, 13.295], ["Ni", 4.75, 6.494, 13.411], ["Al", 2.374, 7.139, 13.448], ["Ni", -0.012, 7.823, 13.494], ["Al", 6.187, 8.491, 13.634], ["Ni", 3.796, 9.149, 13.763], ["Al", 1.399, 9.83, 13.827], ["Ni", -1.004, 10.527, 13.901], ["Al", 5.195, 11.18, 14.093], ["Ni", 2.792, 11.851, 14.227], ["Al", 0.404, 12.541, 14.274], ["Ni", -1.984, 13.2, 14.398], ["Al", 4.224, 13.849, 14.567], ["Ni", 4.708, 0.214, 14.62], ["Al", 2.325, 0.886, 14.663], ["Ni", -0.063, 1.526, 14.794], ["Al", 6.15, 2.201, 14.926], ["Ni", 3.781, 2.887, 14.955], ["Al", 1.394, 3.522, 15.002], ["Ni", 7.595, 4.207, 15.128]], "upper_crystal": {"fills_the_heights_above_A": 15.176, "vectors_A": [[-8.5913, 0.0, 0.0], [2.8638, -14.3188, 0.0], [3.8184, 1.3364, 0.1909]], "atoms_A": [["Ni", -0.996, 4.207, 15.128], ["Al", -3.383, 4.875, 15.223]]}}, "notes_on_the_results": {"doubts": ["The segregation energy counts from the guest as an added atom in the bulk. ", "Atoms in the middle between the two boundaries lie up to 0.2 Å from the crystal's sites, so the junction is strained where it meets the perfect crystals, and a longer cell may give other values.", "In r²SCAN, PBEsol and LAK: a crystal's potential in the slab strays from its bulk's by over 0.15 eV somewhere, so the slab may be too short."]}, "run_times": ["relaxations of the guest in the boundary's holes, on the learned potential PET-MAD (312 atoms): 1,050 s on 32 vCPUs (Intel Xeon).", "r²SCAN relaxation of the boundary with its guest, in our DFT code (312 atoms): 280 s on 16 vCPUs (AMD EPYC).", "r²SCAN single points of the grains' perfect crystals, in our DFT code, 2 runs (2 atoms): 10 to 21 s each on one H200.", "r²SCAN relaxation of the clean boundary, in our DFT code (310 atoms): 15 s on one H200.", "relaxations of the guest in the perfect crystal's holes, on the learned potential PET-MAD (145 atoms): 73 s on 32 vCPUs (AMD EPYC).", "r²SCAN relaxation of the guest in the perfect crystal, in our DFT code (145 atoms): 14 s on one H200.", "r²SCAN single point of the perfect supercell, in our DFT code, 2 runs (144 atoms): 7 to 56 s each on one H200.", "r²SCAN single point of the guest in the perfect crystal, in our DFT code (145 atoms): 77 s on one H200.", "PBEsol relaxation of the bulk, in our DFT code (2 atoms): 6 s on 16 vCPUs (AMD EPYC).", "PBEsol single point of the guest in the perfect crystal, in our DFT code (145 atoms): 37 s on one H200.", "PBEsol single point of the perfect supercell, in our DFT code (144 atoms): 54 s on one H200.", "RPBE relaxation of the bulk, in our DFT code (2 atoms): 6 s on 16 vCPUs (AMD EPYC).", "RPBE single point of the guest in the perfect crystal, in our DFT code (145 atoms): 45 s on one H200.", "RPBE single point of the perfect supercell, in our DFT code (144 atoms): 29 s on one H200.", "r²SCAN single point of the bicrystal with its guests, in our DFT code (312 atoms): 2,126 s on 32 vCPUs (Intel Xeon).", "PBEsol single point of the bicrystal with its guests, in our DFT code (312 atoms): 769 s on 32 vCPUs (Intel Xeon).", "PBEsol single points of the grains' perfect crystals, in our DFT code (2 atoms): 18 s on one H200.", "RPBE single point of the bicrystal with its guests, in our DFT code (312 atoms): 645 s on 32 vCPUs (Intel Xeon).", "RPBE single points of the grains' perfect crystals, in our DFT code (2 atoms): 11 s on one H200.", "r²SCAN single point of the bicrystal, in our DFT code (310 atoms): 71 s on one H200.", "PBEsol single point of the bicrystal, in our DFT code (310 atoms): 29 s on one H200.", "RPBE single point of the bicrystal, in our DFT code (310 atoms): 30 s on one H200.", "r²SCAN transmission in our DFT code (471 atoms): 396 s on one H100.", "PBEsol transmission in our DFT code (471 atoms): 345 s on one H100.", "LAK transmission in our DFT code (471 atoms): 757 s on one H100.", "r²SCAN transmission in our DFT code (470 atoms): 350 s on one H200.", "PBEsol transmission in our DFT code (470 atoms): 267 s on one H200.", "LAK transmission in our DFT code (470 atoms): 378 s on one H200.", "r²SCAN relaxation of the boundary with its guests taken out again, in our DFT code (310 atoms): 197 s on 16 vCPUs (AMD EPYC)."]}